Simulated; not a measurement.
{"material": "Ag on Ga₂AsP(001)", "family": "semiconductors under one contact", "design": {"semiconductor": "Ga2AsP", "face": "(001)", "contact": "Ag"}, "name": "Ag on Ga₂AsP(001)", "semiconductor": "Ga2AsP", "semiconductor_face": "(001)", "contact": "Ag", "contact_structure": "fcc", "contact_space_group": "Fm-3m", "spin": "none, so any magnetic order is left out", "terminating_element": null, "segregated_element": null, "method": "Periodic cells of alternating semiconductor and contact, each with two interfaces and its own orientation of the contact, which takes the strain. The learned potential PET-MAD chose each cell's endings and arrangement. Our DFT code then relaxed all but the semiconductor's middle in r²SCAN (PAW, 480 eV). A barrier joins r²SCAN's Fermi level to the bulk's HSE06 band edges through the electrostatic potential in that middle, with spin–orbit coupling in the valence edge. It and the interface energy are means of the cell's two interfaces. The interface energy is against the bulk semiconductor and the strained contact, whose strain energy is the learned potential's, at the chemical potentials given, which are in the middle of any range that is left free, and against the pure element for any added atoms. That with no reservoir has each cell at the potentials that favour it least, of those that the two crystals allow with the difference between the two mixed elements held as given. A relaxation has settled once its forces are under 0.12 eV/Å and the next step promises under 0.03 eV, or once they are under 0.35 eV/Å and two steps have gained under 0.03 eV.", "check_against_measurements": {"summary": "The calculated electron barriers were compared with 84 published values, for cleanly laid metals and a few silicides on 16 semiconductors, and their difference between two semiconductors under one contact was 0.42 eV off (root mean square), or 0.38 eV without two partly finished cases. Diamond, SiC, GaN and ZnO were then set aside, as their barriers had been 0.6 to 1.2 eV off in separate checks of changing the contact, and on the other eleven it was 0.30 eV off, against 0.58 eV for predicting none, with barriers that were 0.16 eV too low on average, and nearly 0.4 eV on ZnS, ZnTe and CdTe. The difference between two contacts on one III–V crystal was worse than predicting none, and so was that between two nitrides or other such compounds on Si or Ge. On Ge, counting a later comparison, six of the seven contacts that were calculated under 0.35 eV measure 0.49 to 0.60. The ordered alloys, InAs, GaSb, AlSb, AlP, BP, BAs, BeTe, CdSe, the polar faces of CdS, compound contacts on any of these but Si and Ge, hole barriers, interface energies and the effect of changing the face are unchecked.", "properties": {"electron barrier": {"bar": "missed, with an error in a change of 0.42 eV, against a bar of 0.40 and 1.50 for predicting no change, once two partly finished cases are counted", "least_change_taken_as_resolved": "0.45 eV"}}, "failed": {"a barrier's change between two contacts on one III–V crystal": "an error in a change of 0.22 eV, against a bar of 0.40 and 0.17 for predicting no change", "a barrier's change between two nitrides or other such compounds on Si or Ge": "an error in a change of 0.36 eV, against a bar of 0.40 and 0.26 for predicting no change"}}, "notes": ["arsenic's chemical potential is against its layers as r²SCAN relaxed them, which lie much further apart than in grey arsenic", "every interface is clean and at 0 K; the search lets the outer 3 to 4 Å of each crystal mix, which for a reactive metal can take up most or all of the contact, as that may be only 11 Å thick", "the search is short and can miss the lowest arrangement, and the barriers have no image lowering or band bending", "the k-mesh is shifted to leave out the zone's centre, so states at a band's very edge aren't sampled; a negative barrier means that the Fermi level lies in the band, and its size is rough", "VASP supplied the band edges' small steps from the k-mesh to the true extrema, and the spin–orbit shift", "the two mixed elements' chemical potentials differ as the energies of formation of GaAs and GaP do, or as nearly as the contact allows", "Ga₂AsP is an ordered crystal, which stands for the alloy with equal parts"], "caution": "Some of these results are doubtful; see the notes after them.", "electron_barrier_eV": 1.18, "hole_barrier_eV": 0.62, "hse06_band_gap_eV": 1.81, "interface_energy_J_per_m2": 0.95, "interface_energy_with_no_reservoir_J_per_m2": 0.99, "values_are": "means over the cells", "cells_without_a_result": 0, "barrier_standard_error_eV": 0.07, "barrier_standard_error_is": "from the 0.14 eV by which such a contact's cells usually scatter", "chemical_potentials_against_the_elements_eV": {"Ga": -0.44, "As": -0.44, "P": -0.59, "Ag": 0.0}, "cells": [{"contact_face": "(111)", "contact_strains_percent": [1.3, -2.5], "area_angstrom2": 108.1, "formula": "Ag90As35Ga63P28", "electron_barrier_eV": 1.27, "hole_barrier_eV": 0.54, "interface_energy_J_per_m2": 0.93, "rough_electron_barriers_at_the_semiconductors_upper_and_lower_faces_from_the_field_in_its_middle_eV": [1.37, 1.16], "k_mesh": [4, 2, 1], "largest_force_eV_per_angstrom": 0.057, "relaxation_settled": true, "thickest_mixed_layer_angstrom": 0.0, "contact_atoms": 90, "contact_atoms_over_3.6_angstrom_from_the_semiconductors": 61, "structure_from_the_learned_potential": {"lattice_angstrom": [[3.93, 7.861, 0.0], [-11.791, 3.931, 0.0], [3.491, -4.408, 40.092]], "species": ["Ag", "Ag", "Ag", "Ag", "Ag", "Ag", "Ag", "Ag", "Ag", "Ag", "Ag", "Ag", "Ag", "Ag", "Ag", "Ag", "Ag", "Ag", "Ag", "Ag", "Ag", "Ag", "Ag", "Ag", "Ag", "Ag", "Ag", "Ag", "Ag", "Ag", "Ga", "Ga", "Ga", "Ga", "Ga", "Ga", "Ga", "As", "As", "As", "As", "As", "As", "As", "Ga", "Ga", "Ga", "Ga", "Ga", "Ga", "Ga", "P", "P", "P", "P", "P", "P", "P", "Ga", "Ga", "Ga", "Ga", "Ga", "Ga", "Ga", "As", "As", "As", "As", "As", "As", "As", "Ga", "Ga", "Ga", "Ga", "Ga", "Ga", "Ga", "P", "P", "P", "P", "P", "P", "P", "Ga", "Ga", "Ga", "Ga", "Ga", "Ga", "Ga", "As", "As", "As", "As", "As", "As", "As", "Ga", "Ga", "Ga", "Ga", "Ga", "Ga", "Ga", "P", "P", "P", "P", "P", "P", "P", "Ga", "Ga", "Ga", "Ga", "Ga", "Ga", "Ga", "As", "As", "As", "As", "As", "As", "As", "Ga", "Ga", "Ga", "Ga", "Ga", "Ga", "Ga", "P", "P", "P", "P", "P", "P", "P", "Ga", "Ga", "Ga", "Ga", "Ga", "Ga", "Ga", "As", "As", "As", "As", "As", "As", "As", "Ag", "Ag", "Ag", "Ag", "Ag", "Ag", "Ag", "Ag", "Ag", "Ag", "Ag", "Ag", "Ag", "Ag", "Ag", "Ag", "Ag", "Ag", "Ag", "Ag", "Ag", "Ag", "Ag", "Ag", "Ag", "Ag", "Ag", "Ag", "Ag", "Ag", "Ag", "Ag", "Ag", "Ag", "Ag", "Ag", "Ag", "Ag", "Ag", "Ag", "Ag", "Ag", "Ag", "Ag", "Ag", "Ag", "Ag", "Ag", "Ag", "Ag", "Ag", "Ag", "Ag", "Ag", "Ag", "Ag", "Ag", "Ag", "Ag", "Ag"], "cartesian_positions_angstrom": [[-9.766, 4.117, -15.808], [-6.868, 4.377, -15.757], [1.79, 5.198, -15.757], [3.078, 7.78, -15.77], [0.469, 2.544, -15.765], [-4.276, 9.574, -15.739], [-1.122, 4.912, -15.726], [-7.115, 9.351, -15.758], [-8.463, 6.719, -15.757], [0.195, 7.523, -15.717], [-2.419, 2.282, -15.709], [-5.576, 6.963, -15.718], [-2.686, 7.241, -15.688], [-5.346, 2.024, -15.656], [-4.01, 4.613, -15.651], [-8.292, 3.379, -13.494], [0.486, 4.236, -13.423], [-8.523, 8.39, -13.402], [-3.818, 1.371, -13.345], [-7.158, 11.032, -13.384], [-0.84, 1.606, -13.356], [-2.39, 3.95, -13.315], [-4.006, 6.27, -13.292], [-6.978, 6.012, -13.316], [-5.661, 8.616, -13.3], [-2.76, 8.88, -13.224], [1.767, 6.876, -13.271], [-9.806, 5.764, -13.28], [-1.107, 6.609, -13.231], [-5.41, 3.698, -13.125], [-7.353, 3.972, -11.212], [-0.778, 3.906, -11.165], [-7.199, 7.894, -11.173], [3.306, 7.809, -11.176], [-4.342, 7.903, -11.134], [0.423, 7.796, -11.14], [-3.685, 3.924, -11.102], [-0.084, 1.947, -9.83], [-7.788, 5.922, -9.804], [-0.045, 5.83, -9.777], [-7.856, 9.814, -9.795], [-3.896, 9.884, -9.772], [-3.903, 1.919, -9.729], [-3.947, 5.923, -9.724], [-9.84, 5.899, -8.397], [1.96, 5.81, -8.33], [-5.893, 9.902, -8.322], [-1.958, 9.8, -8.294], [-1.969, 5.938, -8.284], [-1.955, 1.942, -8.256], [-5.899, 5.894, -8.258], [-9.826, 3.973, -6.974], [1.962, 3.885, -6.971], [-5.892, 3.916, -6.95], [-5.892, 7.9, -6.973], [1.963, 7.806, -6.969], [-1.967, 3.938, -6.957], [-1.965, 7.868, -6.929], [-7.861, 3.931, -5.61], [-7.861, 7.862, -5.61], [-3.93, 3.931, -5.61], [-3.93, 7.862, -5.61], [0.0, 0.0, -5.61], [0.0, 3.931, -5.61], [0.0, 7.862, -5.61], [-7.861, 5.896, -4.171], [-7.861, 9.827, -4.171], [-3.93, 5.896, -4.171], [-3.93, 9.827, -4.171], [0.0, 1.965, -4.171], [0.0, 5.896, -4.171], [-3.93, 1.965, -4.171], [-9.826, 5.896, -2.731], [1.965, 5.896, -2.731], [-5.896, 5.896, -2.731], [-5.896, 9.827, -2.731], [-1.965, 1.965, -2.731], [-1.965, 5.896, -2.731], [-1.965, 9.827, -2.731], [-9.826, 3.931, -1.39], [1.965, 3.931, -1.39], [-5.896, 3.931, -1.39], [-5.896, 7.862, -1.39], [1.965, 7.862, -1.39], [-1.965, 3.931, -1.39], [-1.965, 7.862, -1.39], [-7.861, 3.931, -0.048], [-7.861, 7.862, -0.048], [-3.93, 3.931, -0.048], [-3.93, 7.862, -0.048], [0.0, 0.0, -0.048], [0.0, 3.931, -0.048], [0.0, 7.862, -0.048], [-7.861, 5.896, 1.39], [-7.861, 9.827, 1.39], [-3.93, 5.896, 1.39], [-3.93, 9.827, 1.39], [0.0, 1.965, 1.39], [0.0, 5.896, 1.39], [-3.93, 1.965, 1.39], [-9.826, 5.896, 2.83], [1.965, 5.896, 2.83], [-5.896, 5.896, 2.83], [-5.896, 9.827, 2.83], [-1.965, 1.965, 2.83], [-1.965, 5.896, 2.83], [-1.965, 9.827, 2.83], [-9.826, 3.931, 4.172], [1.965, 3.931, 4.172], [-5.896, 3.931, 4.172], [-5.896, 7.862, 4.172], [1.965, 7.862, 4.172], [-1.965, 3.931, 4.172], [-1.965, 7.862, 4.172], [-7.861, 3.931, 5.513], [-7.861, 7.862, 5.513], [-3.93, 3.931, 5.513], [-3.93, 7.862, 5.513], [0.0, 0.0, 5.513], [0.0, 3.931, 5.513], [0.0, 7.862, 5.513], [-7.811, 5.879, 6.946], [-7.839, 9.822, 6.914], [-3.934, 5.896, 6.995], [-3.911, 9.811, 6.971], [-0.02, 1.969, 6.911], [-0.049, 5.91, 6.944], [-3.962, 1.982, 6.968], [1.963, 5.96, 8.282], [-9.824, 5.83, 8.283], [-1.97, 2.059, 8.36], [-5.896, 9.739, 8.377], [-1.974, 5.927, 8.469], [-5.889, 5.864, 8.479], [-5.902, 1.972, 8.481], [-9.826, 7.858, 9.492], [1.979, 7.944, 9.619], [-9.853, 3.857, 9.64], [-1.943, 3.952, 9.826], [-5.925, 7.838, 9.838], [-1.968, 7.874, 9.868], [-5.901, 3.919, 9.888], [0.15, 3.922, 10.976], [-0.015, 0.011, 10.985], [-8.022, 7.878, 10.991], [0.109, 7.881, 11.081], [-7.984, 3.917, 11.108], [-3.96, 7.889, 11.266], [-3.894, 3.892, 11.276], [0.735, 5.87, 12.375], [-8.536, 9.861, 12.384], [-8.623, 5.939, 12.414], [0.629, 1.954, 12.412], [-3.579, 1.861, 12.658], [-4.186, 9.908, 12.667], [-3.915, 5.896, 12.682], [-1.128, 8.531, 14.632], [-6.596, 2.99, 14.658], [-0.83, 3.516, 14.731], [-2.147, 0.936, 14.743], [-5.614, 10.579, 14.775], [-6.908, 7.984, 14.779], [-2.373, 5.889, 14.756], [-5.379, 5.628, 14.783], [-4.006, 8.213, 14.786], [-3.739, 3.329, 14.848], [-9.761, 7.714, 14.882], [-8.198, 5.347, 14.882], [0.441, 6.145, 14.894], [-11.103, 5.085, 14.907], [-8.45, 10.341, 14.916], [-2.438, 7.566, 17.101], [-6.656, 4.646, 17.137], [0.408, 7.826, 17.154], [-5.099, 2.314, 17.146], [-0.92, 5.181, 17.168], [-2.198, 2.585, 17.173], [-5.354, 7.297, 17.162], [-4.032, 9.908, 17.167], [-9.563, 4.38, 17.199], [-0.673, 0.21, 17.205], [-6.922, 9.65, 17.217], [-3.783, 4.939, 17.188], [-8.226, 7.028, 17.221], [0.671, 2.841, 17.23], [1.97, 5.449, 17.256], [-0.683, 1.873, 19.588], [0.618, 4.494, 19.609], [-2.251, 4.233, 19.573], [-5.137, 3.971, 19.558], [1.935, 7.118, 19.606], [-0.938, 6.857, 19.543], [-3.813, 6.604, 19.529], [-6.699, 6.327, 19.562], [-9.591, 6.067, 19.603], [-3.56, 1.616, 19.544], [-2.509, 9.215, 19.538], [-5.397, 8.955, 19.569], [-8.282, 8.688, 19.615], [-8.015, 3.714, 19.559], [-6.98, 11.311, 19.603], [-0.73, 3.53, 21.986], [0.577, 6.156, 21.984], [-2.294, 5.9, 21.928], [-5.168, 5.641, 21.937], [-2.03, 0.919, 21.973], [-0.98, 8.525, 21.925], [-3.869, 8.263, 21.928], [-6.756, 7.998, 21.97], [-9.643, 7.734, 22.014], [-3.607, 3.274, 21.956], [-6.489, 3.023, 21.948], [-5.446, 10.62, 21.968], [-8.336, 10.35, 22.021], [-8.062, 5.378, 21.969], [-10.954, 5.108, 21.999]]}, "structure_relaxed_in_r2scan": {"lattice_angstrom": [[3.93, 7.861, 0.0], [-11.791, 3.931, 0.0], [3.53, -4.485, 40.056]], "species": ["Ag", "Ag", "Ag", "Ag", "Ag", "Ag", "Ag", "Ag", "Ag", "Ag", "Ag", "Ag", "Ag", "Ag", "Ag", "Ag", "Ag", "Ag", "Ag", "Ag", "Ag", "Ag", "Ag", "Ag", "Ag", "Ag", "Ag", "Ag", "Ag", "Ag", "Ga", "Ga", "Ga", "Ga", "Ga", "Ga", "Ga", "As", "As", "As", "As", "As", "As", "As", "Ga", "Ga", "Ga", "Ga", "Ga", "Ga", "Ga", "P", "P", "P", "P", "P", "P", "P", "Ga", "Ga", "Ga", "Ga", "Ga", "Ga", "Ga", "As", "As", "As", "As", "As", "As", "As", "Ga", "Ga", "Ga", "Ga", "Ga", "Ga", "Ga", "P", "P", "P", "P", "P", "P", "P", "Ga", "Ga", "Ga", "Ga", "Ga", "Ga", "Ga", "As", "As", "As", "As", "As", "As", "As", "Ga", "Ga", "Ga", "Ga", "Ga", "Ga", "Ga", "P", "P", "P", "P", "P", "P", "P", "Ga", "Ga", "Ga", "Ga", "Ga", "Ga", "Ga", "As", "As", "As", "As", "As", "As", "As", "Ga", "Ga", "Ga", "Ga", "Ga", "Ga", "Ga", "P", "P", "P", "P", "P", "P", "P", "Ga", "Ga", "Ga", "Ga", "Ga", "Ga", "Ga", "As", "As", "As", "As", "As", "As", "As", "Ag", "Ag", "Ag", "Ag", "Ag", "Ag", "Ag", "Ag", "Ag", "Ag", "Ag", "Ag", "Ag", "Ag", "Ag", "Ag", "Ag", "Ag", "Ag", "Ag", "Ag", "Ag", "Ag", "Ag", "Ag", "Ag", "Ag", "Ag", "Ag", "Ag", "Ag", "Ag", "Ag", "Ag", "Ag", "Ag", "Ag", "Ag", "Ag", "Ag", "Ag", "Ag", "Ag", "Ag", "Ag", "Ag", "Ag", "Ag", "Ag", "Ag", "Ag", "Ag", "Ag", "Ag", "Ag", "Ag", "Ag", "Ag", "Ag", "Ag"], "cartesian_positions_angstrom": [[-9.762, 4.168, -15.804], [-6.861, 4.432, -15.74], [1.782, 5.259, -15.751], [3.068, 7.835, -15.759], [0.458, 2.588, -15.765], [-4.281, 9.616, -15.707], [-1.137, 4.962, -15.698], [-7.111, 9.389, -15.757], [-8.467, 6.773, -15.772], [0.198, 7.577, -15.713], [-2.422, 2.33, -15.693], [-5.578, 7.013, -15.716], [-2.692, 7.289, -15.704], [-5.351, 2.062, -15.656], [-4.002, 4.657, -15.63], [-8.286, 3.436, -13.476], [0.488, 4.28, -13.442], [-8.548, 8.448, -13.426], [-3.798, 1.43, -13.351], [-7.12, 11.061, -13.434], [-0.824, 1.648, -13.359], [-2.376, 3.999, -13.239], [-4.003, 6.314, -13.342], [-6.98, 6.076, -13.342], [-5.662, 8.626, -13.203], [-2.749, 8.916, -13.251], [1.776, 6.971, -13.235], [-9.797, 5.819, -13.289], [-1.115, 6.664, -13.276], [-5.432, 3.745, -13.177], [-7.256, 3.93, -11.187], [-0.693, 3.882, -11.17], [-7.375, 7.861, -11.207], [3.479, 7.797, -11.224], [-4.101, 7.853, -11.173], [0.237, 7.795, -11.177], [-3.823, 3.903, -11.11], [-0.073, 1.922, -9.802], [-7.792, 5.891, -9.789], [-0.038, 5.824, -9.758], [-7.861, 9.802, -9.767], [-3.903, 9.85, -9.757], [-3.92, 1.902, -9.702], [-3.94, 5.903, -9.691], [-9.832, 5.884, -8.383], [1.958, 5.813, -8.312], [-5.893, 9.879, -8.308], [-1.967, 9.788, -8.275], [-1.964, 5.91, -8.268], [-1.961, 1.924, -8.249], [-5.899, 5.899, -8.243], [-9.825, 3.96, -6.968], [1.964, 3.878, -6.967], [-5.895, 3.912, -6.946], [-5.894, 7.894, -6.958], [1.963, 7.8, -6.956], [-1.966, 3.92, -6.949], [-1.965, 7.851, -6.925], [-7.861, 3.931, -5.61], [-7.861, 7.862, -5.61], [-3.93, 3.931, -5.61], [-3.93, 7.862, -5.61], [0.0, 0.0, -5.61], [0.0, 3.931, -5.61], [0.0, 7.862, -5.61], [-7.861, 5.896, -4.171], [-7.861, 9.827, -4.171], [-3.93, 5.896, -4.171], [-3.93, 9.827, -4.171], [0.0, 1.965, -4.171], [0.0, 5.896, -4.171], [-3.93, 1.965, -4.171], [-9.826, 5.896, -2.731], [1.965, 5.896, -2.731], [-5.896, 5.896, -2.731], [-5.896, 9.827, -2.731], [-1.965, 1.965, -2.731], [-1.965, 5.896, -2.731], [-1.965, 9.827, -2.731], [-9.826, 3.931, -1.39], [1.965, 3.931, -1.39], [-5.896, 3.931, -1.39], [-5.896, 7.862, -1.39], [1.965, 7.862, -1.39], [-1.965, 3.931, -1.39], [-1.965, 7.862, -1.39], [-7.861, 3.931, -0.048], [-7.861, 7.862, -0.048], [-3.93, 3.931, -0.048], [-3.93, 7.862, -0.048], [0.0, 0.0, -0.048], [0.0, 3.931, -0.048], [0.0, 7.862, -0.048], [-7.861, 5.896, 1.39], [-7.861, 9.827, 1.39], [-3.93, 5.896, 1.39], [-3.93, 9.827, 1.39], [0.0, 1.965, 1.39], [0.0, 5.896, 1.39], [-3.93, 1.965, 1.39], [-9.826, 5.896, 2.83], [1.965, 5.896, 2.83], [-5.896, 5.896, 2.83], [-5.896, 9.827, 2.83], [-1.965, 1.965, 2.83], [-1.965, 5.896, 2.83], [-1.965, 9.827, 2.83], [-9.826, 3.931, 4.172], [1.965, 3.931, 4.172], [-5.896, 3.931, 4.172], [-5.896, 7.862, 4.172], [1.965, 7.862, 4.172], [-1.965, 3.931, 4.172], [-1.965, 7.862, 4.172], [-7.861, 3.931, 5.513], [-7.861, 7.862, 5.513], [-3.93, 3.931, 5.513], [-3.93, 7.862, 5.513], [0.0, 0.0, 5.513], [0.0, 3.931, 5.513], [0.0, 7.862, 5.513], [-7.81, 5.882, 6.949], [-7.839, 9.824, 6.92], [-3.928, 5.897, 6.992], [-3.904, 9.813, 6.969], [-0.013, 1.971, 6.916], [-0.043, 5.912, 6.949], [-3.956, 1.984, 6.966], [1.966, 5.965, 8.299], [-9.818, 5.836, 8.296], [-1.966, 2.067, 8.362], [-5.889, 9.739, 8.375], [-1.973, 5.929, 8.471], [-5.881, 5.87, 8.474], [-5.894, 1.973, 8.477], [-9.82, 7.864, 9.502], [1.991, 7.959, 9.624], [-9.838, 3.857, 9.636], [-1.943, 3.957, 9.824], [-5.907, 7.842, 9.829], [-1.962, 7.881, 9.858], [-5.89, 3.924, 9.869], [0.149, 3.929, 10.975], [0.004, 0.013, 10.974], [-8.0, 7.885, 10.978], [0.112, 7.884, 11.066], [-7.963, 3.921, 11.09], [-3.946, 7.904, 11.262], [-3.895, 3.891, 11.264], [0.749, 5.88, 12.353], [-8.532, 9.863, 12.364], [-8.6, 5.942, 12.382], [0.678, 1.96, 12.391], [-3.647, 1.866, 12.66], [-4.216, 9.918, 12.657], [-3.915, 5.899, 12.673], [-1.174, 8.519, 14.611], [-6.604, 2.982, 14.65], [-0.853, 3.5, 14.749], [-2.169, 0.932, 14.703], [-5.633, 10.57, 14.78], [-6.939, 7.987, 14.808], [-2.376, 5.882, 14.748], [-5.412, 5.622, 14.756], [-4.044, 8.2, 14.776], [-3.741, 3.33, 14.857], [-9.788, 7.711, 14.858], [-8.224, 5.351, 14.866], [0.423, 6.137, 14.878], [-11.123, 5.081, 14.882], [-8.482, 10.339, 14.902], [-2.451, 7.566, 17.088], [-6.676, 4.645, 17.122], [0.391, 7.83, 17.118], [-5.122, 2.309, 17.132], [-0.936, 5.168, 17.161], [-2.208, 2.576, 17.168], [-5.366, 7.29, 17.157], [-4.052, 9.893, 17.151], [-9.576, 4.378, 17.181], [-0.69, 0.206, 17.18], [-6.943, 9.639, 17.214], [-3.803, 4.928, 17.175], [-8.255, 7.021, 17.218], [0.657, 2.834, 17.216], [1.95, 5.441, 17.233], [-0.676, 1.86, 19.571], [0.619, 4.481, 19.604], [-2.249, 4.218, 19.567], [-5.137, 3.964, 19.55], [1.936, 7.104, 19.587], [-0.93, 6.846, 19.517], [-3.81, 6.591, 19.506], [-6.707, 6.314, 19.552], [-9.598, 6.049, 19.592], [-3.562, 1.604, 19.522], [-2.512, 9.205, 19.536], [-5.399, 8.944, 19.564], [-8.285, 8.682, 19.604], [-8.018, 3.699, 19.546], [-6.983, 11.293, 19.589], [-0.706, 3.506, 21.961], [0.596, 6.147, 21.962], [-2.26, 5.881, 21.905], [-5.138, 5.632, 21.908], [-2.01, 0.897, 21.94], [-0.953, 8.501, 21.895], [-3.848, 8.234, 21.902], [-6.736, 7.98, 21.946], [-9.621, 7.714, 21.984], [-3.582, 3.255, 21.927], [-6.467, 3.01, 21.929], [-5.42, 10.604, 21.952], [-8.311, 10.337, 22.007], [-8.047, 5.356, 21.943], [-10.938, 5.08, 21.973]]}}, {"contact_face": "(110)", "contact_strains_percent": [1.5, -4.3], "area_angstrom2": 92.7, "formula": "Ag72As30Ga56P24", "electron_barrier_eV": 1.06, "hole_barrier_eV": 0.75, "interface_energy_J_per_m2": 0.9, "rough_electron_barriers_at_the_semiconductors_upper_and_lower_faces_from_the_field_in_its_middle_eV": [1.13, 0.99], "k_mesh": [4, 2, 1], "largest_force_eV_per_angstrom": 0.04, "relaxation_settled": true, "thickest_mixed_layer_angstrom": 0.0, "contact_atoms": 72, "contact_atoms_over_3.6_angstrom_from_the_semiconductors": 46, "structure_from_the_learned_potential": {"lattice_angstrom": [[0.0, 7.861, 0.0], [-11.791, 0.0, 0.0], [-3.622, 1.966, 39.617]], "species": ["Ag", "Ag", "Ag", "Ag", "Ag", "Ag", "Ag", "Ag", "Ag", "Ag", "Ag", "Ag", "Ag", "Ag", "Ag", "Ag", "Ag", "Ag", "Ag", "Ag", "Ag", "Ag", "Ag", "Ag", "Ga", "Ga", "As", "As", "As", "As", "As", "As", "Ga", "Ga", "Ga", "Ga", "Ga", "Ga", "P", "P", "P", "P", "P", "P", "Ga", "Ga", "Ga", "Ga", "Ga", "Ga", "As", "As", "As", "As", "As", "As", "Ga", "Ga", "Ga", "Ga", "Ga", "Ga", "P", "P", "P", "P", "P", "P", "Ga", "Ga", "Ga", "Ga", "Ga", "Ga", "As", "As", "As", "As", "As", "As", "Ga", "Ga", "Ga", "Ga", "Ga", "Ga", "P", "P", "P", "P", "P", "P", "Ga", "Ga", "Ga", "Ga", "Ga", "Ga", "As", "As", "As", "As", "As", "As", "Ga", "Ga", "Ga", "Ga", "Ga", "Ga", "P", "P", "P", "P", "P", "P", "Ga", "Ga", "Ga", "Ga", "Ga", "Ga", "As", "As", "As", "As", "As", "As", "Ga", "Ga", "Ga", "Ga", "Ga", "Ga", "Ag", "Ag", "Ag", "Ag", "Ag", "Ag", "Ag", "Ag", "Ag", "Ag", "Ag", "Ag", "Ag", "Ag", "Ag", "Ag", "Ag", "Ag", "Ag", "Ag", "Ag", "Ag", "Ag", "Ag", "Ag", "Ag", "Ag", "Ag", "Ag", "Ag", "Ag", "Ag", "Ag", "Ag", "Ag", "Ag", "Ag", "Ag", "Ag", "Ag", "Ag", "Ag", "Ag", "Ag", "Ag", "Ag", "Ag", "Ag"], "cartesian_positions_angstrom": [[-7.058, 5.905, -15.234], [-7.057, 1.967, -15.234], [-10.014, 1.964, -15.195], [-4.093, 5.9, -15.204], [-4.094, 1.971, -15.204], [-10.014, 5.906, -15.194], [-1.162, 1.958, -15.181], [-1.161, 5.913, -15.18], [-5.532, 7.865, -13.769], [-11.506, 3.934, -13.752], [-5.548, 3.934, -13.752], [-2.619, 3.935, -13.727], [-8.567, 3.932, -13.717], [-8.584, 7.866, -13.702], [-2.61, 7.866, -13.701], [-11.501, 7.866, -13.673], [-6.934, 5.924, -12.356], [-6.931, 1.94, -12.356], [-4.063, 2.014, -12.248], [-4.065, 5.855, -12.251], [-1.186, 5.888, -12.188], [-1.185, 1.983, -12.189], [-10.136, 5.861, -12.162], [-10.136, 2.007, -12.159], [-8.291, 3.927, -11.123], [-8.448, 7.859, -11.096], [-0.013, 5.209, -9.842], [-0.013, 2.646, -9.843], [-3.887, 1.263, -9.788], [-3.887, 6.589, -9.789], [-7.853, 1.952, -9.674], [-7.853, 5.904, -9.675], [-1.953, 5.902, -8.359], [-1.954, 1.954, -8.36], [-5.79, 1.88, -8.308], [-5.79, 5.972, -8.309], [-9.915, 5.827, -8.305], [-9.913, 2.037, -8.303], [-9.879, 7.861, -7.027], [-9.816, 3.932, -6.904], [-5.918, 7.856, -6.896], [-5.851, 3.926, -7.036], [-1.892, 7.859, -6.976], [-2.02, 3.927, -6.993], [-7.861, 7.862, -5.61], [-7.861, 3.931, -5.61], [-3.93, 7.862, -5.61], [-3.93, 3.931, -5.61], [0.0, 0.0, -5.61], [0.0, 3.931, -5.61], [-7.861, 1.965, -4.171], [-7.861, 5.896, -4.171], [-3.93, 1.965, -4.171], [-3.93, 5.896, -4.171], [-11.791, 1.965, -4.171], [-11.791, 5.896, -4.171], [-9.826, 1.965, -2.731], [-9.826, 5.896, -2.731], [-5.896, 1.965, -2.731], [-5.896, 5.896, -2.731], [-1.965, 1.965, -2.731], [-1.965, 5.896, -2.731], [-9.826, 7.862, -1.39], [-9.826, 3.931, -1.39], [-5.896, 7.862, -1.39], [-5.896, 3.931, -1.39], [-1.965, 7.862, -1.39], [-1.965, 3.931, -1.39], [-7.861, 7.862, -0.048], [-7.861, 3.931, -0.048], [-3.93, 7.862, -0.048], [-3.93, 3.931, -0.048], [0.0, 0.0, -0.048], [0.0, 3.931, -0.048], [-7.861, 1.965, 1.39], [-7.861, 5.896, 1.39], [-3.93, 1.965, 1.39], [-3.93, 5.896, 1.39], [-11.791, 1.965, 1.39], [-11.791, 5.896, 1.39], [-9.826, 1.965, 2.83], [-9.826, 5.896, 2.83], [-5.896, 1.965, 2.83], [-5.896, 5.896, 2.83], [-1.965, 1.965, 2.83], [-1.965, 5.896, 2.83], [-9.826, 7.862, 4.172], [-9.826, 3.931, 4.172], [-5.896, 7.862, 4.172], [-5.896, 3.931, 4.172], [-1.965, 7.862, 4.172], [-1.965, 3.931, 4.172], [-7.861, 7.862, 5.513], [-7.861, 3.931, 5.513], [-3.93, 7.862, 5.513], [-3.93, 3.931, 5.513], [0.0, 0.0, 5.513], [0.0, 3.931, 5.513], [-7.863, 1.965, 6.95], [-7.863, 5.895, 6.95], [-3.926, 1.965, 6.954], [-3.926, 5.895, 6.954], [-11.796, 1.965, 6.955], [-11.796, 5.896, 6.956], [-5.895, 1.966, 8.379], [-5.895, 5.897, 8.379], [-9.828, 1.966, 8.384], [-9.828, 5.897, 8.384], [-1.966, 5.897, 8.403], [-1.966, 1.966, 8.403], [-5.893, 3.931, 9.729], [-5.893, 7.862, 9.729], [-9.829, 7.862, 9.734], [-9.829, 3.931, 9.734], [-1.967, 7.862, 9.758], [-1.966, 3.931, 9.758], [-7.858, 3.932, 11.061], [-7.858, 0.002, 11.061], [-3.943, 7.862, 11.094], [-3.943, 3.931, 11.094], [-11.782, 7.862, 11.099], [-11.782, 3.931, 11.099], [-7.86, 5.898, 12.533], [-7.86, 1.967, 12.533], [-11.778, 5.895, 12.557], [-11.778, 1.964, 12.558], [-3.954, 5.896, 12.557], [-3.953, 1.965, 12.558], [-1.975, 5.908, 13.999], [-1.976, 1.977, 14.001], [-9.79, 5.907, 14.044], [-9.79, 1.976, 14.045], [-5.932, 5.907, 14.061], [-5.932, 1.976, 14.061], [-7.73, 0.009, 15.3], [-7.728, 3.942, 15.301], [-4.778, 0.009, 15.458], [-4.778, 3.941, 15.459], [-10.668, 3.94, 15.529], [-10.668, 0.008, 15.529], [-1.83, 3.94, 15.625], [-1.83, 0.007, 15.625], [-6.267, 1.974, 16.88], [-6.267, 5.906, 16.882], [-9.174, 1.975, 16.898], [-9.174, 5.905, 16.899], [-3.318, 1.973, 16.972], [-3.318, 5.904, 16.975], [-0.349, 1.974, 16.998], [-0.348, 5.904, 17.0], [-7.723, 3.939, 18.4], [-7.723, 0.009, 18.4], [-4.78, 3.937, 18.438], [-4.78, 0.009, 18.439], [-10.671, 0.008, 18.464], [-10.671, 3.938, 18.464], [-1.831, 0.008, 18.518], [-1.832, 3.938, 18.518], [-3.315, 5.903, 19.958], [-3.314, 1.972, 19.958], [-6.255, 5.904, 19.9], [-6.257, 1.973, 19.901], [-9.192, 5.904, 19.907], [-9.191, 1.973, 19.908], [-0.354, 5.903, 19.972], [-0.353, 1.972, 19.972], [-4.789, 3.935, 21.431], [-4.79, 0.009, 21.431], [-7.722, 3.94, 21.41], [-7.722, 0.004, 21.41], [-10.668, 3.938, 21.429], [-10.667, 0.006, 21.429], [-1.836, 3.938, 21.456], [-1.836, 0.006, 21.456], [-6.258, 1.971, 22.903], [-6.252, 5.902, 22.902], [-9.187, 1.972, 22.889], [-9.19, 5.902, 22.894], [-0.361, 1.971, 22.936], [-0.362, 5.902, 22.938], [-3.318, 1.971, 22.929], [-3.322, 5.902, 22.921]]}, "structure_relaxed_in_r2scan": {"lattice_angstrom": [[0.0, 7.861, 0.0], [-11.791, 0.0, 0.0], [-3.652, 1.968, 39.611]], "species": ["Ag", "Ag", "Ag", "Ag", "Ag", "Ag", "Ag", "Ag", "Ag", "Ag", "Ag", "Ag", "Ag", "Ag", "Ag", "Ag", "Ag", "Ag", "Ag", "Ag", "Ag", "Ag", "Ag", "Ag", "Ga", "Ga", "As", "As", "As", "As", "As", "As", "Ga", "Ga", "Ga", "Ga", "Ga", "Ga", "P", "P", "P", "P", "P", "P", "Ga", "Ga", "Ga", "Ga", "Ga", "Ga", "As", "As", "As", "As", "As", "As", "Ga", "Ga", "Ga", "Ga", "Ga", "Ga", "P", "P", "P", "P", "P", "P", "Ga", "Ga", "Ga", "Ga", "Ga", "Ga", "As", "As", "As", "As", "As", "As", "Ga", "Ga", "Ga", "Ga", "Ga", "Ga", "P", "P", "P", "P", "P", "P", "Ga", "Ga", "Ga", "Ga", "Ga", "Ga", "As", "As", "As", "As", "As", "As", "Ga", "Ga", "Ga", "Ga", "Ga", "Ga", "P", "P", "P", "P", "P", "P", "Ga", "Ga", "Ga", "Ga", "Ga", "Ga", "As", "As", "As", "As", "As", "As", "Ga", "Ga", "Ga", "Ga", "Ga", "Ga", "Ag", "Ag", "Ag", "Ag", "Ag", "Ag", "Ag", "Ag", "Ag", "Ag", "Ag", "Ag", "Ag", "Ag", "Ag", "Ag", "Ag", "Ag", "Ag", "Ag", "Ag", "Ag", "Ag", "Ag", "Ag", "Ag", "Ag", "Ag", "Ag", "Ag", "Ag", "Ag", "Ag", "Ag", "Ag", "Ag", "Ag", "Ag", "Ag", "Ag", "Ag", "Ag", "Ag", "Ag", "Ag", "Ag", "Ag", "Ag"], "cartesian_positions_angstrom": [[-7.055, 5.897, -15.226], [-7.055, 1.973, -15.226], [-10.011, 1.968, -15.197], [-4.09, 5.905, -15.19], [-4.09, 1.965, -15.19], [-10.011, 5.902, -15.196], [-1.151, 1.967, -15.179], [-1.151, 5.904, -15.179], [-5.543, 7.866, -13.771], [-11.498, 3.935, -13.737], [-5.54, 3.935, -13.73], [-2.629, 3.935, -13.72], [-8.576, 3.934, -13.706], [-8.584, 7.866, -13.719], [-2.601, 7.866, -13.706], [-11.507, 7.866, -13.688], [-6.95, 5.935, -12.363], [-6.95, 1.933, -12.362], [-4.071, 1.979, -12.248], [-4.071, 5.891, -12.248], [-1.173, 5.886, -12.202], [-1.174, 1.984, -12.203], [-10.13, 5.893, -12.19], [-10.131, 1.978, -12.189], [-8.324, 3.932, -11.097], [-8.503, 7.864, -11.079], [-0.038, 5.2, -9.824], [-0.038, 2.665, -9.824], [-3.888, 1.262, -9.766], [-3.888, 6.602, -9.766], [-7.838, 1.953, -9.662], [-7.838, 5.911, -9.662], [-1.953, 5.9, -8.336], [-1.953, 1.962, -8.336], [-5.785, 1.891, -8.292], [-5.785, 5.971, -8.292], [-9.927, 5.83, -8.311], [-9.927, 2.034, -8.311], [-9.874, 7.862, -7.021], [-9.817, 3.932, -6.909], [-5.909, 7.861, -6.889], [-5.849, 3.931, -7.014], [-1.901, 7.862, -6.963], [-2.021, 3.931, -6.97], [-7.861, 7.862, -5.61], [-7.861, 3.931, -5.61], [-3.93, 7.862, -5.61], [-3.93, 3.931, -5.61], [0.0, 0.0, -5.61], [0.0, 3.931, -5.61], [-7.861, 1.965, -4.171], [-7.861, 5.896, -4.171], [-3.93, 1.965, -4.171], [-3.93, 5.896, -4.171], [-11.791, 1.965, -4.171], [-11.791, 5.896, -4.171], [-9.826, 1.965, -2.731], [-9.826, 5.896, -2.731], [-5.896, 1.965, -2.731], [-5.896, 5.896, -2.731], [-1.965, 1.965, -2.731], [-1.965, 5.896, -2.731], [-9.826, 7.862, -1.39], [-9.826, 3.931, -1.39], [-5.896, 7.862, -1.39], [-5.896, 3.931, -1.39], [-1.965, 7.862, -1.39], [-1.965, 3.931, -1.39], [-7.861, 7.862, -0.048], [-7.861, 3.931, -0.048], [-3.93, 7.862, -0.048], [-3.93, 3.931, -0.048], [0.0, 0.0, -0.048], [0.0, 3.931, -0.048], [-7.861, 1.965, 1.39], [-7.861, 5.896, 1.39], [-3.93, 1.965, 1.39], [-3.93, 5.896, 1.39], [-11.791, 1.965, 1.39], [-11.791, 5.896, 1.39], [-9.826, 1.965, 2.83], [-9.826, 5.896, 2.83], [-5.896, 1.965, 2.83], [-5.896, 5.896, 2.83], [-1.965, 1.965, 2.83], [-1.965, 5.896, 2.83], [-9.826, 7.862, 4.172], [-9.826, 3.931, 4.172], [-5.896, 7.862, 4.172], [-5.896, 3.931, 4.172], [-1.965, 7.862, 4.172], [-1.965, 3.931, 4.172], [-7.861, 7.862, 5.513], [-7.861, 3.931, 5.513], [-3.93, 7.862, 5.513], [-3.93, 3.931, 5.513], [0.0, 0.0, 5.513], [0.0, 3.931, 5.513], [-7.856, 1.966, 6.949], [-7.857, 5.896, 6.95], [-3.923, 1.966, 6.953], [-3.923, 5.896, 6.953], [-11.791, 1.966, 6.954], [-11.791, 5.896, 6.954], [-5.89, 1.967, 8.391], [-5.89, 5.897, 8.391], [-9.82, 1.966, 8.39], [-9.822, 5.897, 8.392], [-1.962, 5.897, 8.406], [-1.962, 1.966, 8.406], [-5.885, 3.933, 9.732], [-5.885, 7.863, 9.732], [-9.817, 7.864, 9.732], [-9.817, 3.93, 9.732], [-1.959, 7.863, 9.749], [-1.959, 3.932, 9.749], [-7.85, 3.934, 11.071], [-7.85, 0.002, 11.071], [-3.929, 7.864, 11.096], [-3.928, 3.933, 11.096], [-11.775, 7.866, 11.091], [-11.775, 3.93, 11.091], [-7.837, 5.899, 12.552], [-7.84, 1.969, 12.548], [-11.751, 5.899, 12.534], [-11.757, 1.968, 12.548], [-3.941, 5.899, 12.556], [-3.947, 1.968, 12.557], [-1.938, 5.901, 13.994], [-1.954, 1.971, 14.007], [-9.783, 5.901, 14.052], [-9.778, 1.97, 14.055], [-5.903, 5.902, 14.082], [-5.91, 1.971, 14.082], [-7.724, 0.004, 15.263], [-7.724, 3.94, 15.263], [-4.813, 0.007, 15.474], [-4.813, 3.936, 15.474], [-10.638, 3.938, 15.523], [-10.638, 0.005, 15.523], [-1.848, 3.942, 15.62], [-1.848, 0.0, 15.62], [-6.28, 1.972, 16.877], [-6.279, 5.903, 16.875], [-9.174, 1.972, 16.889], [-9.171, 5.903, 16.89], [-3.327, 1.972, 16.976], [-3.335, 5.903, 16.984], [-0.35, 1.972, 16.99], [-0.347, 5.903, 16.99], [-7.726, 3.94, 18.401], [-7.727, 0.005, 18.401], [-4.79, 3.936, 18.46], [-4.79, 0.009, 18.46], [-10.675, 0.009, 18.462], [-10.675, 3.935, 18.462], [-1.839, 0.004, 18.502], [-1.839, 3.941, 18.502], [-3.32, 5.903, 19.955], [-3.317, 1.972, 19.953], [-6.264, 5.903, 19.891], [-6.263, 1.972, 19.888], [-9.201, 5.903, 19.893], [-9.195, 1.972, 19.883], [-0.362, 5.903, 19.965], [-0.368, 1.972, 19.972], [-4.812, 3.936, 21.438], [-4.812, 0.008, 21.438], [-7.73, 3.937, 21.404], [-7.73, 0.007, 21.404], [-10.66, 3.934, 21.422], [-10.66, 0.01, 21.422], [-1.855, 3.939, 21.454], [-1.854, 0.005, 21.454], [-6.273, 1.972, 22.911], [-6.277, 5.903, 22.913], [-9.2, 1.972, 22.891], [-9.198, 5.903, 22.9], [-0.376, 1.972, 22.926], [-0.372, 5.903, 22.923], [-3.336, 1.972, 22.93], [-3.342, 5.903, 22.92]]}}, {"contact_face": "(100)", "contact_strains_percent": [0.9, 0.9], "area_angstrom2": 77.2, "formula": "Ag62As25Ga43P20", "electron_barrier_eV": 1.24, "hole_barrier_eV": 0.56, "interface_energy_J_per_m2": 1.06, "rough_electron_barriers_at_the_semiconductors_upper_and_lower_faces_from_the_field_in_its_middle_eV": [1.18, 1.3], "k_mesh": [4, 4, 1], "largest_force_eV_per_angstrom": 0.031, "relaxation_settled": true, "thickest_mixed_layer_angstrom": 0.3, "contact_atoms": 62, "contact_atoms_over_3.6_angstrom_from_the_semiconductors": 41, "structure_from_the_learned_potential": {"lattice_angstrom": [[-7.861, 3.931, 0.0], [-3.93, -7.861, 0.0], [-2.712, 1.373, 39.076]], "species": ["Ag", "Ag", "Ag", "Ag", "Ag", "Ag", "Ag", "Ag", "Ag", "Ag", "Ga", "Ag", "Ag", "Ag", "Ag", "Ag", "Ag", "Ag", "Ga", "Ga", "As", "As", "As", "As", "As", "Ga", "Ga", "Ga", "Ga", "Ga", "P", "P", "P", "P", "P", "Ga", "Ga", "Ga", "Ga", "Ga", "As", "As", "As", "As", "As", "Ga", "Ga", "Ga", "Ga", "Ga", "P", "P", "P", "P", "P", "Ga", "Ga", "Ga", "Ga", "Ga", "As", "As", "As", "As", "As", "Ga", "Ga", "Ga", "Ga", "Ga", "P", "P", "P", "P", "P", "Ga", "Ga", "Ga", "Ga", "Ga", "As", "As", "As", "As", "As", "Ga", "Ga", "Ga", "Ga", "Ga", "P", "P", "P", "P", "P", "Ga", "Ga", "Ga", "Ga", "Ga", "As", "As", "As", "As", "As", "Ag", "Ag", "Ag", "Ag", "Ag", "Ag", "Ag", "Ag", "Ag", "Ag", "Ag", "Ag", "Ag", "Ag", "Ag", "Ag", "Ag", "Ag", "Ag", "Ag", "Ag", "Ag", "Ag", "Ag", "Ag", "Ag", "Ag", "Ag", "Ag", "Ag", "Ag", "Ag", "Ag", "Ag", "Ag", "Ag", "Ag", "Ag", "Ag", "Ag", "Ag", "Ag", "Ag", "Ag", "Ag"], "cartesian_positions_angstrom": [[-3.955, -4.656, -14.217], [-9.086, -2.114, -14.195], [-7.712, 0.664, -14.171], [-2.576, -1.883, -14.175], [-5.165, -0.643, -14.162], [-6.509, -3.355, -14.162], [-1.286, 0.614, -14.09], [-10.346, -4.643, -14.087], [-7.768, -5.936, -14.083], [-9.788, -0.032, -12.495], [-8.399, 2.628, -12.244], [-4.588, -2.642, -12.234], [-7.124, -1.35, -12.213], [-11.04, -2.722, -12.168], [-5.821, 1.267, -12.036], [-5.78, -5.277, -12.017], [-3.196, -0.062, -11.869], [-8.37, -3.971, -11.881], [-3.281, -3.972, -10.31], [-8.498, -0.03, -10.306], [-3.909, 1.928, -10.042], [-3.956, -1.696, -9.764], [-7.834, -2.292, -9.745], [-7.864, 2.211, -9.743], [-3.948, -6.19, -9.704], [-5.789, 1.986, -8.407], [-5.975, -5.909, -8.37], [-1.992, -1.886, -8.276], [-5.895, -1.967, -8.294], [-9.821, -2.04, -8.264], [-9.806, -3.986, -6.929], [-1.96, -3.926, -6.978], [-5.892, -3.95, -6.971], [-5.904, 0.028, -6.989], [-1.986, 0.044, -6.923], [-7.861, -3.931, -5.61], [-7.861, 0.0, -5.61], [-3.93, -3.931, -5.61], [-3.93, 0.0, -5.61], [0.0, 0.0, -5.61], [-7.861, -1.965, -4.171], [-7.861, 1.965, -4.171], [-3.93, -1.965, -4.171], [-3.93, 1.965, -4.171], [-3.93, -5.896, -4.171], [-9.826, -1.965, -2.731], [-1.965, -1.965, -2.731], [-5.896, -1.965, -2.731], [-5.896, 1.965, -2.731], [-5.896, -5.896, -2.731], [-9.826, -3.931, -1.39], [-1.965, -3.931, -1.39], [-5.896, -3.931, -1.39], [-5.896, 0.0, -1.39], [-1.965, 0.0, -1.39], [-7.861, -3.931, -0.048], [-7.861, 0.0, -0.048], [-3.93, -3.931, -0.048], [-3.93, 0.0, -0.048], [0.0, 0.0, -0.048], [-7.861, -1.965, 1.39], [-7.861, 1.965, 1.39], [-3.93, -1.965, 1.39], [-3.93, 1.965, 1.39], [-3.93, -5.896, 1.39], [-9.826, -1.965, 2.83], [-1.965, -1.965, 2.83], [-5.896, -1.965, 2.83], [-5.896, 1.965, 2.83], [-5.896, -5.896, 2.83], [-9.826, -3.931, 4.172], [-1.965, -3.931, 4.172], [-5.896, -3.931, 4.172], [-5.896, 0.0, 4.172], [-1.965, 0.0, 4.172], [-7.861, -3.931, 5.513], [-7.861, 0.0, 5.513], [-3.93, -3.931, 5.513], [-3.93, 0.0, 5.513], [0.0, 0.0, 5.513], [-7.822, -1.979, 6.963], [-7.846, 1.963, 6.939], [-3.972, -1.952, 6.964], [-3.932, 1.965, 6.957], [-3.948, -5.895, 6.938], [-9.824, -2.036, 8.326], [-1.971, -1.89, 8.328], [-5.896, 1.88, 8.4], [-5.898, -5.808, 8.398], [-5.898, -1.963, 8.491], [-1.967, -3.929, 9.532], [-9.837, -4.028, 9.694], [-1.962, 0.102, 9.696], [-5.904, -0.017, 9.894], [-5.892, -3.911, 9.892], [-3.771, -3.92, 11.034], [-8.024, -0.007, 11.038], [-7.864, 3.932, 11.043], [-7.958, -4.009, 11.171], [-3.839, 0.088, 11.178], [-3.243, -5.898, 12.44], [-8.551, 1.973, 12.448], [-8.555, -1.963, 12.473], [-3.246, -1.967, 12.475], [-3.952, 1.972, 12.793], [-5.917, 1.37, 14.595], [-5.935, -5.248, 14.598], [-4.603, -2.594, 14.699], [-7.247, -1.282, 14.703], [-8.572, -3.867, 14.716], [-3.274, -0.011, 14.716], [-1.998, -3.9, 14.795], [-0.62, -1.272, 14.895], [-3.366, -6.529, 14.893], [-5.29, -0.62, 16.7], [-6.555, -3.255, 16.699], [-7.889, -5.868, 16.754], [-7.834, 0.655, 16.769], [-4.013, -4.53, 16.769], [-9.188, -1.934, 16.803], [-5.311, -7.176, 16.81], [-10.465, -4.557, 16.812], [-2.66, -1.934, 16.804], [-0.678, -1.296, 18.809], [-3.308, -6.505, 18.811], [-1.996, -3.902, 18.81], [-5.91, 1.324, 18.812], [-8.508, -3.896, 18.811], [-7.215, -1.296, 18.816], [-3.33, 0.022, 18.813], [-5.931, -5.2, 18.815], [-4.628, -2.584, 18.817], [-10.503, -4.559, 20.805], [-9.193, -1.934, 20.843], [-7.888, 0.682, 20.843], [-7.882, -5.87, 20.84], [-6.566, -3.247, 20.881], [-5.267, -0.634, 20.868], [-5.269, -7.178, 20.821], [-3.964, -4.552, 20.866], [-2.653, -1.942, 20.853], [-8.566, -3.927, 22.859], [-7.237, -1.266, 22.888], [-5.924, 1.366, 22.864], [-5.934, -5.246, 22.898], [-4.605, -2.586, 22.949], [-3.284, 0.04, 22.868], [-3.295, -6.561, 22.857], [-1.992, -3.904, 22.885], [-0.66, -1.261, 22.865]]}, "structure_relaxed_in_r2scan": {"lattice_angstrom": [[-7.861, 3.931, 0.0], [-3.93, -7.861, 0.0], [-2.709, 1.382, 39.058]], "species": ["Ag", "Ag", "Ag", "Ag", "Ag", "Ag", "Ag", "Ag", "Ag", "Ag", "Ga", "Ag", "Ag", "Ag", "Ag", "Ag", "Ag", "Ag", "Ga", "Ga", "As", "As", "As", "As", "As", "Ga", "Ga", "Ga", "Ga", "Ga", "P", "P", "P", "P", "P", "Ga", "Ga", "Ga", "Ga", "Ga", "As", "As", "As", "As", "As", "Ga", "Ga", "Ga", "Ga", "Ga", "P", "P", "P", "P", "P", "Ga", "Ga", "Ga", "Ga", "Ga", "As", "As", "As", "As", "As", "Ga", "Ga", "Ga", "Ga", "Ga", "P", "P", "P", "P", "P", "Ga", "Ga", "Ga", "Ga", "Ga", "As", "As", "As", "As", "As", "Ga", "Ga", "Ga", "Ga", "Ga", "P", "P", "P", "P", "P", "Ga", "Ga", "Ga", "Ga", "Ga", "As", "As", "As", "As", "As", "Ag", "Ag", "Ag", "Ag", "Ag", "Ag", "Ag", "Ag", "Ag", "Ag", "Ag", "Ag", "Ag", "Ag", "Ag", "Ag", "Ag", "Ag", "Ag", "Ag", "Ag", "Ag", "Ag", "Ag", "Ag", "Ag", "Ag", "Ag", "Ag", "Ag", "Ag", "Ag", "Ag", "Ag", "Ag", "Ag", "Ag", "Ag", "Ag", "Ag", "Ag", "Ag", "Ag", "Ag", "Ag"], "cartesian_positions_angstrom": [[-3.945, -4.654, -14.208], [-9.1, -2.095, -14.189], [-7.72, 0.669, -14.178], [-2.578, -1.886, -14.186], [-5.167, -0.643, -14.167], [-6.518, -3.359, -14.172], [-1.304, 0.616, -14.088], [-10.35, -4.63, -14.077], [-7.779, -5.94, -14.069], [-9.773, -0.004, -12.464], [-8.399, 2.673, -12.191], [-4.59, -2.644, -12.249], [-7.133, -1.344, -12.234], [-11.052, -2.697, -12.167], [-5.838, 1.256, -12.042], [-5.799, -5.263, -12.029], [-3.199, -0.072, -11.874], [-8.385, -3.967, -11.874], [-3.307, -3.995, -10.296], [-8.46, -0.021, -10.278], [-3.903, 1.921, -10.05], [-3.952, -1.73, -9.753], [-7.835, -2.27, -9.732], [-7.863, 2.208, -9.712], [-3.939, -6.199, -9.681], [-5.767, 1.965, -8.405], [-5.987, -5.887, -8.376], [-1.993, -1.877, -8.25], [-5.892, -1.967, -8.282], [-9.814, -2.051, -8.241], [-9.802, -3.999, -6.927], [-1.96, -3.927, -6.966], [-5.893, -3.946, -6.964], [-5.899, 0.022, -6.978], [-1.99, 0.061, -6.925], [-7.861, -3.931, -5.61], [-7.861, 0.0, -5.61], [-3.93, -3.931, -5.61], [-3.93, 0.0, -5.61], [0.0, 0.0, -5.61], [-7.861, -1.965, -4.171], [-7.861, 1.965, -4.171], [-3.93, -1.965, -4.171], [-3.93, 1.965, -4.171], [-3.93, -5.896, -4.171], [-9.826, -1.965, -2.731], [-1.965, -1.965, -2.731], [-5.896, -1.965, -2.731], [-5.896, 1.965, -2.731], [-5.896, -5.896, -2.731], [-9.826, -3.931, -1.39], [-1.965, -3.931, -1.39], [-5.896, -3.931, -1.39], [-5.896, 0.0, -1.39], [-1.965, 0.0, -1.39], [-7.861, -3.931, -0.048], [-7.861, 0.0, -0.048], [-3.93, -3.931, -0.048], [-3.93, 0.0, -0.048], [0.0, 0.0, -0.048], [-7.861, -1.965, 1.39], [-7.861, 1.965, 1.39], [-3.93, -1.965, 1.39], [-3.93, 1.965, 1.39], [-3.93, -5.896, 1.39], [-9.826, -1.965, 2.83], [-1.965, -1.965, 2.83], [-5.896, -1.965, 2.83], [-5.896, 1.965, 2.83], [-5.896, -5.896, 2.83], [-9.826, -3.931, 4.172], [-1.965, -3.931, 4.172], [-5.896, -3.931, 4.172], [-5.896, 0.0, 4.172], [-1.965, 0.0, 4.172], [-7.861, -3.931, 5.513], [-7.861, 0.0, 5.513], [-3.93, -3.931, 5.513], [-3.93, 0.0, 5.513], [0.0, 0.0, 5.513], [-7.824, -1.978, 6.967], [-7.847, 1.963, 6.943], [-3.97, -1.953, 6.968], [-3.932, 1.965, 6.957], [-3.946, -5.894, 6.944], [-9.822, -2.04, 8.344], [-1.971, -1.89, 8.343], [-5.894, 1.877, 8.403], [-5.9, -5.811, 8.404], [-5.898, -1.967, 8.493], [-1.966, -3.93, 9.546], [-9.828, -4.033, 9.697], [-1.969, 0.1, 9.699], [-5.904, -0.021, 9.881], [-5.892, -3.916, 9.884], [-3.78, -3.927, 11.036], [-8.015, -0.01, 11.039], [-7.863, 3.929, 11.026], [-7.949, -4.01, 11.176], [-3.85, 0.075, 11.175], [-3.236, -5.917, 12.418], [-8.557, 1.986, 12.424], [-8.564, -1.97, 12.472], [-3.232, -1.969, 12.472], [-3.949, 1.957, 12.8], [-5.905, 1.352, 14.599], [-5.947, -5.228, 14.6], [-4.608, -2.6, 14.693], [-7.233, -1.289, 14.707], [-8.6, -3.862, 14.725], [-3.25, -0.023, 14.711], [-1.986, -3.905, 14.798], [-0.605, -1.286, 14.894], [-3.369, -6.519, 14.892], [-5.283, -0.626, 16.698], [-6.554, -3.268, 16.688], [-7.89, -5.868, 16.736], [-7.841, 0.647, 16.764], [-4.005, -4.526, 16.761], [-9.189, -1.93, 16.792], [-5.316, -7.177, 16.801], [-10.459, -4.554, 16.803], [-2.66, -1.946, 16.797], [-0.669, -1.292, 18.792], [-3.315, -6.506, 18.796], [-1.997, -3.91, 18.798], [-5.913, 1.322, 18.784], [-8.504, -3.888, 18.791], [-7.216, -1.299, 18.807], [-3.331, 0.018, 18.796], [-5.928, -5.199, 18.796], [-4.635, -2.583, 18.811], [-10.489, -4.558, 20.776], [-9.203, -1.93, 20.828], [-7.89, 0.68, 20.823], [-7.89, -5.868, 20.819], [-6.565, -3.249, 20.868], [-5.263, -0.625, 20.851], [-5.276, -7.177, 20.8], [-3.97, -4.544, 20.851], [-2.649, -1.947, 20.834], [-8.565, -3.923, 22.855], [-7.247, -1.27, 22.871], [-5.929, 1.379, 22.844], [-5.936, -5.248, 22.882], [-4.604, -2.578, 22.928], [-3.276, 0.05, 22.873], [-3.305, -6.556, 22.847], [-1.991, -3.901, 22.877], [-0.662, -1.249, 22.842]]}}, {"contact_face": "(111)", "contact_strains_percent": [6.5, -0.6], "area_angstrom2": 92.7, "formula": "Ag72As30Ga54P24", "electron_barrier_eV": 1.16, "hole_barrier_eV": 0.64, "interface_energy_J_per_m2": 0.91, "k_mesh": [4, 4, 1], "largest_force_eV_per_angstrom": 0.031, "relaxation_settled": true, "thickest_mixed_layer_angstrom": 0.0, "contact_atoms": 72, "contact_atoms_over_3.6_angstrom_from_the_semiconductors": 48, "structure_from_the_learned_potential": {"lattice_angstrom": [[7.861, 3.931, 0.0], [-7.861, 7.861, 0.0], [0.632, -0.084, 39.63]], "species": ["Ag", "Ag", "Ag", "Ag", "Ag", "Ag", "Ag", "Ag", "Ag", "Ag", "Ag", "Ag", "Ag", "Ag", "Ag", "Ag", "Ag", "Ag", "Ag", "Ag", "Ag", "Ag", "Ag", "Ag", "Ga", "Ga", "Ga", "Ga", "Ga", "Ga", "As", "As", "As", "As", "As", "As", "Ga", "Ga", "Ga", "Ga", "Ga", "Ga", "P", "P", "P", "P", "P", "P", "Ga", "Ga", "Ga", "Ga", "Ga", "Ga", "As", "As", "As", "As", "As", "As", "Ga", "Ga", "Ga", "Ga", "Ga", "Ga", "P", "P", "P", "P", "P", "P", "Ga", "Ga", "Ga", "Ga", "Ga", "Ga", "As", "As", "As", "As", "As", "As", "Ga", "Ga", "Ga", "Ga", "Ga", "Ga", "P", "P", "P", "P", "P", "P", "Ga", "Ga", "Ga", "Ga", "Ga", "Ga", "As", "As", "As", "As", "As", "As", "Ga", "Ga", "Ga", "Ga", "Ga", "Ga", "P", "P", "P", "P", "P", "P", "Ga", "Ga", "Ga", "Ga", "Ga", "Ga", "As", "As", "As", "As", "As", "As", "Ag", "Ag", "Ag", "Ag", "Ag", "Ag", "Ag", "Ag", "Ag", "Ag", "Ag", "Ag", "Ag", "Ag", "Ag", "Ag", "Ag", "Ag", "Ag", "Ag", "Ag", "Ag", "Ag", "Ag", "Ag", "Ag", "Ag", "Ag", "Ag", "Ag", "Ag", "Ag", "Ag", "Ag", "Ag", "Ag", "Ag", "Ag", "Ag", "Ag", "Ag", "Ag", "Ag", "Ag", "Ag", "Ag", "Ag", "Ag"], "cartesian_positions_angstrom": [[1.031, 8.007, -15.634], [-1.618, 9.674, -15.612], [-6.822, 7.001, -15.601], [-1.581, 6.668, -15.606], [-1.501, 3.752, -15.61], [6.306, 4.782, -15.606], [3.707, 6.362, -15.606], [-4.201, 5.373, -15.591], [1.099, 5.085, -15.596], [3.7, 3.412, -15.585], [-4.196, 8.327, -15.571], [1.092, 2.107, -15.564], [-0.76, 8.222, -13.336], [-3.139, 3.902, -13.326], [-0.748, 11.158, -13.299], [1.996, 3.638, -13.296], [-5.931, 8.454, -13.278], [2.023, 6.615, -13.274], [-3.256, 6.842, -13.257], [1.929, 9.456, -13.264], [4.653, 4.881, -13.248], [-0.624, 5.286, -13.228], [-0.629, 2.319, -13.187], [-3.319, 9.798, -13.148], [0.599, 7.833, -11.16], [0.551, 3.909, -11.149], [-4.496, 7.898, -11.142], [3.33, 7.858, -11.14], [-7.277, 7.878, -11.106], [3.362, 3.904, -11.107], [-3.976, 5.901, -9.793], [0.044, 9.809, -9.79], [3.897, 5.896, -9.778], [0.04, 5.885, -9.785], [0.022, 1.965, -9.761], [-3.954, 9.824, -9.747], [-1.969, 5.895, -8.362], [-1.947, 9.823, -8.342], [5.886, 5.896, -8.337], [-5.897, 5.896, -8.263], [1.968, 5.888, -8.264], [1.959, 1.966, -8.254], [1.966, 7.858, -6.939], [-5.897, 7.858, -6.934], [5.898, 3.927, -6.984], [-1.968, 3.935, -6.988], [-1.963, 7.854, -6.989], [1.965, 3.93, -6.932], [-3.93, 3.931, -5.61], [-3.93, 7.862, -5.61], [0.0, 0.0, -5.61], [0.0, 3.931, -5.61], [0.0, 7.862, -5.61], [3.93, 3.931, -5.61], [-3.93, 5.896, -4.171], [-3.93, 9.827, -4.171], [0.0, 1.965, -4.171], [0.0, 5.896, -4.171], [0.0, 9.827, -4.171], [3.93, 5.896, -4.171], [1.965, 9.827, -2.731], [1.965, 1.965, -2.731], [5.896, 5.896, -2.731], [-1.965, 5.896, -2.731], [-1.965, 9.827, -2.731], [1.965, 5.896, -2.731], [1.965, 7.862, -1.39], [-5.896, 7.862, -1.39], [5.896, 3.931, -1.39], [-1.965, 3.931, -1.39], [-1.965, 7.862, -1.39], [1.965, 3.931, -1.39], [-3.93, 3.931, -0.048], [-3.93, 7.862, -0.048], [0.0, 0.0, -0.048], [0.0, 3.931, -0.048], [0.0, 7.862, -0.048], [3.93, 3.931, -0.048], [-3.93, 5.896, 1.39], [-3.93, 9.827, 1.39], [0.0, 1.965, 1.39], [0.0, 5.896, 1.39], [0.0, 9.827, 1.39], [3.93, 5.896, 1.39], [1.965, 9.827, 2.83], [1.965, 1.965, 2.83], [5.896, 5.896, 2.83], [-1.965, 5.896, 2.83], [-1.965, 9.827, 2.83], [1.965, 5.896, 2.83], [1.965, 7.862, 4.172], [-5.896, 7.862, 4.172], [5.896, 3.931, 4.172], [-1.965, 3.931, 4.172], [-1.965, 7.862, 4.172], [1.965, 3.931, 4.172], [-3.93, 3.931, 5.513], [-3.93, 7.862, 5.513], [0.0, 0.0, 5.513], [0.0, 3.931, 5.513], [0.0, 7.862, 5.513], [3.93, 3.931, 5.513], [-3.966, 5.884, 6.952], [-3.969, 9.834, 6.955], [0.038, 1.962, 6.951], [0.036, 5.887, 6.954], [0.033, 9.838, 6.951], [3.89, 5.898, 6.952], [5.895, 5.898, 8.294], [-1.965, 5.842, 8.306], [-1.967, 9.885, 8.307], [-5.898, 5.898, 8.463], [1.963, 5.897, 8.476], [1.964, 1.961, 8.476], [-1.967, 7.862, 9.515], [-1.97, 3.874, 9.656], [5.901, 3.99, 9.656], [1.962, 3.928, 9.865], [1.944, 7.883, 9.88], [-5.88, 7.841, 9.887], [-3.757, 7.863, 11.023], [-0.176, 7.855, 11.023], [4.02, 3.998, 11.118], [-3.844, 3.896, 11.12], [-0.092, 3.866, 11.128], [7.769, 3.964, 11.133], [-3.274, 9.836, 12.455], [-0.665, 5.891, 12.463], [-3.252, 5.907, 12.478], [-0.685, 9.809, 12.48], [3.93, 5.918, 12.644], [-0.036, 1.945, 12.663], [5.875, 5.912, 14.463], [3.202, 7.551, 14.716], [-7.1, 8.179, 14.712], [0.654, 9.193, 14.724], [-4.574, 6.538, 14.731], [0.642, 6.21, 14.74], [-4.557, 9.513, 14.741], [3.23, 4.588, 14.794], [5.911, 2.973, 14.801], [0.724, 3.255, 14.803], [-1.974, 4.901, 14.816], [-1.95, 7.862, 14.843], [6.832, 4.496, 16.988], [4.264, 6.094, 17.005], [-6.264, 6.747, 17.015], [1.559, 7.73, 17.016], [-1.04, 3.45, 17.036], [-3.678, 5.081, 17.068], [-3.669, 8.049, 17.08], [4.216, 3.16, 17.071], [1.572, 4.772, 17.069], [1.642, 1.809, 17.078], [-1.035, 9.372, 17.096], [-1.044, 6.403, 17.107], [2.505, 6.271, 19.341], [-2.742, 3.642, 19.375], [2.472, 9.216, 19.368], [-0.119, 10.871, 19.358], [5.136, 4.642, 19.364], [-0.119, 4.939, 19.397], [-2.759, 6.584, 19.398], [-5.364, 8.218, 19.404], [-0.105, 2.01, 19.357], [-0.124, 7.896, 19.392], [-2.748, 9.544, 19.397], [2.511, 3.319, 19.393], [3.393, 7.741, 21.695], [-1.847, 5.114, 21.712], [-4.468, 6.754, 21.72], [0.785, 0.546, 21.717], [-1.821, 2.193, 21.69], [0.781, 6.423, 21.7], [-1.853, 8.067, 21.722], [3.413, 1.847, 21.723], [0.812, 3.478, 21.718], [0.757, 9.392, 21.698], [6.023, 3.183, 21.697], [3.422, 4.804, 21.694]]}, "structure_relaxed_in_r2scan": {"lattice_angstrom": [[7.861, 3.931, 0.0], [-7.861, 7.861, 0.0], [0.692, -0.069, 39.498]], "species": ["Ag", "Ag", "Ag", "Ag", "Ag", "Ag", "Ag", "Ag", "Ag", "Ag", "Ag", "Ag", "Ag", "Ag", "Ag", "Ag", "Ag", "Ag", "Ag", "Ag", "Ag", "Ag", "Ag", "Ag", "Ga", "Ga", "Ga", "Ga", "Ga", "Ga", "As", "As", "As", "As", "As", "As", "Ga", "Ga", "Ga", "Ga", "Ga", "Ga", "P", "P", "P", "P", "P", "P", "Ga", "Ga", "Ga", "Ga", "Ga", "Ga", "As", "As", "As", "As", "As", "As", "Ga", "Ga", "Ga", "Ga", "Ga", "Ga", "P", "P", "P", "P", "P", "P", "Ga", "Ga", "Ga", "Ga", "Ga", "Ga", "As", "As", "As", "As", "As", "As", "Ga", "Ga", "Ga", "Ga", "Ga", "Ga", "P", "P", "P", "P", "P", "P", "Ga", "Ga", "Ga", "Ga", "Ga", "Ga", "As", "As", "As", "As", "As", "As", "Ga", "Ga", "Ga", "Ga", "Ga", "Ga", "P", "P", "P", "P", "P", "P", "Ga", "Ga", "Ga", "Ga", "Ga", "Ga", "As", "As", "As", "As", "As", "As", "Ag", "Ag", "Ag", "Ag", "Ag", "Ag", "Ag", "Ag", "Ag", "Ag", "Ag", "Ag", "Ag", "Ag", "Ag", "Ag", "Ag", "Ag", "Ag", "Ag", "Ag", "Ag", "Ag", "Ag", "Ag", "Ag", "Ag", "Ag", "Ag", "Ag", "Ag", "Ag", "Ag", "Ag", "Ag", "Ag", "Ag", "Ag", "Ag", "Ag", "Ag", "Ag", "Ag", "Ag", "Ag", "Ag", "Ag", "Ag"], "cartesian_positions_angstrom": [[1.022, 8.006, -15.582], [-1.635, 9.669, -15.566], [-6.844, 6.995, -15.548], [-1.588, 6.664, -15.565], [-1.51, 3.751, -15.566], [6.297, 4.786, -15.558], [3.699, 6.361, -15.556], [-4.213, 5.376, -15.544], [1.09, 5.091, -15.545], [3.684, 3.408, -15.533], [-4.215, 8.329, -15.516], [1.076, 2.106, -15.517], [-0.747, 8.224, -13.326], [-3.133, 3.913, -13.31], [-0.75, 11.156, -13.275], [2.007, 3.646, -13.272], [-5.926, 8.452, -13.25], [2.027, 6.622, -13.253], [-3.244, 6.844, -13.249], [1.934, 9.467, -13.247], [4.644, 4.905, -13.236], [-0.624, 5.294, -13.209], [-0.624, 2.318, -13.166], [-3.325, 9.804, -13.139], [0.616, 7.844, -11.161], [0.548, 3.911, -11.146], [-4.471, 7.899, -11.15], [3.318, 7.85, -11.133], [-7.29, 7.904, -11.099], [3.377, 3.888, -11.098], [-3.955, 5.903, -9.795], [0.026, 9.821, -9.792], [3.92, 5.887, -9.771], [0.023, 5.89, -9.786], [0.002, 1.982, -9.735], [-3.928, 9.814, -9.728], [-1.97, 5.896, -8.354], [-1.936, 9.824, -8.32], [5.879, 5.897, -8.312], [-5.894, 5.899, -8.283], [1.968, 5.886, -8.28], [1.964, 1.966, -8.259], [1.966, 7.86, -6.947], [-5.897, 7.858, -6.937], [5.899, 3.929, -6.968], [-1.969, 3.939, -6.975], [-1.96, 7.854, -6.977], [1.966, 3.932, -6.935], [-3.93, 3.931, -5.61], [-3.93, 7.862, -5.61], [0.0, 0.0, -5.61], [0.0, 3.931, -5.61], [0.0, 7.862, -5.61], [3.93, 3.931, -5.61], [-3.93, 5.896, -4.171], [-3.93, 9.827, -4.171], [0.0, 1.965, -4.171], [0.0, 5.896, -4.171], [0.0, 9.827, -4.171], [3.93, 5.896, -4.171], [1.965, 9.827, -2.731], [1.965, 1.965, -2.731], [5.896, 5.896, -2.731], [-1.965, 5.896, -2.731], [-1.965, 9.827, -2.731], [1.965, 5.896, -2.731], [1.965, 7.862, -1.39], [-5.896, 7.862, -1.39], [5.896, 3.931, -1.39], [-1.965, 3.931, -1.39], [-1.965, 7.862, -1.39], [1.965, 3.931, -1.39], [-3.93, 3.931, -0.048], [-3.93, 7.862, -0.048], [0.0, 0.0, -0.048], [0.0, 3.931, -0.048], [0.0, 7.862, -0.048], [3.93, 3.931, -0.048], [-3.93, 5.896, 1.39], [-3.93, 9.827, 1.39], [0.0, 1.965, 1.39], [0.0, 5.896, 1.39], [0.0, 9.827, 1.39], [3.93, 5.896, 1.39], [1.965, 9.827, 2.83], [1.965, 1.965, 2.83], [5.896, 5.896, 2.83], [-1.965, 5.896, 2.83], [-1.965, 9.827, 2.83], [1.965, 5.896, 2.83], [1.965, 7.862, 4.172], [-5.896, 7.862, 4.172], [5.896, 3.931, 4.172], [-1.965, 3.931, 4.172], [-1.965, 7.862, 4.172], [1.965, 3.931, 4.172], [-3.93, 3.931, 5.513], [-3.93, 7.862, 5.513], [0.0, 0.0, 5.513], [0.0, 3.931, 5.513], [0.0, 7.862, 5.513], [3.93, 3.931, 5.513], [-3.966, 5.886, 6.953], [-3.971, 9.835, 6.957], [0.033, 1.964, 6.95], [0.031, 5.889, 6.956], [0.026, 9.838, 6.951], [3.889, 5.899, 6.951], [5.891, 5.898, 8.31], [-1.968, 5.84, 8.326], [-1.971, 9.887, 8.326], [-5.904, 5.897, 8.464], [1.959, 5.898, 8.48], [1.957, 1.964, 8.481], [-1.972, 7.864, 9.532], [-1.978, 3.876, 9.669], [5.894, 3.992, 9.668], [1.953, 3.931, 9.853], [1.936, 7.88, 9.864], [-5.888, 7.845, 9.866], [-3.778, 7.87, 11.023], [-0.173, 7.857, 11.027], [4.002, 3.994, 11.122], [-3.865, 3.898, 11.126], [-0.094, 3.871, 11.131], [7.774, 3.966, 11.133], [-3.271, 9.836, 12.446], [-0.698, 5.894, 12.454], [-3.267, 5.909, 12.466], [-0.701, 9.819, 12.468], [3.923, 5.919, 12.648], [-0.04, 1.946, 12.665], [5.874, 5.903, 14.5], [3.171, 7.548, 14.735], [-7.071, 8.168, 14.697], [0.648, 9.188, 14.726], [-4.576, 6.526, 14.742], [0.617, 6.205, 14.748], [-4.536, 9.496, 14.758], [3.22, 4.582, 14.799], [5.921, 2.985, 14.811], [0.735, 3.258, 14.795], [-1.993, 4.868, 14.824], [-1.956, 7.856, 14.826], [6.837, 4.493, 16.978], [4.268, 6.093, 16.99], [-6.275, 6.745, 17.018], [1.529, 7.724, 17.028], [-1.039, 3.445, 17.024], [-3.688, 5.071, 17.071], [-3.664, 8.036, 17.076], [4.22, 3.158, 17.063], [1.559, 4.77, 17.07], [1.641, 1.806, 17.07], [-1.046, 9.363, 17.086], [-1.061, 6.401, 17.093], [2.518, 6.262, 19.316], [-2.73, 3.628, 19.354], [2.474, 9.21, 19.35], [-0.12, 10.853, 19.336], [5.147, 4.646, 19.34], [-0.119, 4.942, 19.373], [-2.76, 6.566, 19.38], [-5.355, 8.215, 19.371], [-0.106, 2.011, 19.336], [-0.13, 7.888, 19.377], [-2.745, 9.549, 19.375], [2.523, 3.306, 19.363], [3.426, 7.742, 21.646], [-1.823, 5.12, 21.663], [-4.447, 6.764, 21.676], [0.809, 0.55, 21.657], [-1.793, 2.202, 21.648], [0.812, 6.43, 21.652], [-1.836, 8.07, 21.669], [3.439, 1.85, 21.675], [0.848, 3.49, 21.66], [0.78, 9.393, 21.656], [6.05, 3.197, 21.652], [3.449, 4.803, 21.647]]}}], "notes_on_the_results": {"notes": ["the search could add or remove atoms at the chemical potentials given, as if from a reservoir, and the interface energy includes what that gained; had the two crystals been their only source, with pure elements left over or the alloy's proportions shifted, the same cells would give 0.99 J/m², or less if those elements reacted in turn", "along (001) this ordered alloy is a stack of pure planes, and the search tried only three of each face's four endings, so which parent compound's layer meets the contact, and a surplus of up to a plane, may come from that limit or from only a slight preference"]}, "run_times": ["structure search with the learned potential PET-MAD, 8 runs (86 to 216 atoms): 377 to 921 s each on 16 vCPUs (AMD EPYC, Intel Xeon).", "r²SCAN relaxation in our DFT code (216 atoms): 816 s on 60 vCPUs (AMD EPYC).", "r²SCAN single point in our DFT code (216 atoms): 648 s on 60 vCPUs (AMD EPYC).", "r²SCAN relaxation in our DFT code, 3 runs (150 to 182 atoms): 439 to 618 s each on 16 vCPUs (AMD EPYC, Intel Xeon).", "r²SCAN single point in our DFT code, 3 runs (150 to 182 atoms): 183 to 319 s each on 60 vCPUs (AMD EPYC)."]}